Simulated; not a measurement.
{"material": "amorphous Ge₄₄Se₃₂Te₂₄", "family": "selector and phase-change alloys", "design": {"base": "Ge", "second": "Te", "second_percent": 24, "third": "Se", "third_percent": 32, "fourth": null, "fourth_percent": 0}, "nominal_atomic_percent": {"Ge": 44.0, "Se": 32.0, "Te": 24.0}, "method": "One cell of this glass, which learned potentials quenched from the melt and DFT then relaxed. One cell's values scatter about the glass's. The melts were cooled under a load, which was chosen to bring six trial glasses near their measured densities. So fast a quench leaves more disorder than a real glass has, and the composition may really crystallise or unmix. VASP then calculated the cells in r²SCAN+rVV10 at one k-point, without spin. A cell counts as relaxed if no force is over 0.15 eV/Å. A learned potential proposes how the ions follow a strain or a field, and directions in which it slides are pinned. That can leave one cell's modulus a fifth too high. The moduli are Voigt's averages, an upper bound. Neighbours are counted within 0.4 Å of the sum of their covalent radii but not across four-membered rings, and their means are over the atoms. The mean bond length averages each kind of bond's median. The formation energy is from the elements' crystals and molecules, whose runs had their own cutoff and k-meshes, with no correction. The electrons' responses are plain r²SCAN's. The spectrum is of independent electrons on a finer mesh, with the empty bands raised by HSE06's shift. Tauc's line is fitted where α is 100,000 to 400,000 per cm. The index is at 1550 nm, from that spectrum alone. The index leaves out the defects' absorption, below the Tauc gap or under 0.25 eV in r²SCAN. A nearly gapless cell's index can be a fifth from the others'.", "check_against_measurements": {"summary": "Against measurements on chalcogenide films and glasses, this method's mean error, and its root-mean-square error in a change, were: density 3% low and 4% (32 cases, and 1 with no value); Young's modulus 14% low and 20% (32 cases); index 7% high and 11% (18 cases); dielectric constant κ 4% high and 24% (8 cases, and 2 with no value); Tauc gap 22% low and 29% (27 cases). Over amorphous materials of all sorts, they were 1% high and 2% for 50 bond lengths, and 1% high and 13% for 53 coordination numbers. Between like materials the Tauc gap did no better than predicting no change. There were too few cases to judge dielectric constant κ. No formation energy or thermal conductivity was compared.", "properties": {"density": {"bar": "met", "least_change_taken_as_resolved": "10%"}, "Young's modulus": {"bar": "missed, with an error in a change of 20%, against a bar of 13% and 44% for predicting no change", "least_change_taken_as_resolved": "22%"}, "refractive index": {"bar": "missed, with an error in a change of 11%, against a bar of 3.5% and 22% for predicting no change", "least_change_taken_as_resolved": "13%"}, "mean bond length": {"bar": "missed, with an error in a change of 2.7% among films, against a bar of 2% and 22% for predicting no change", "least_change_taken_as_resolved": "4%"}, "mean coordination number": {"bar": "missed, with an error in a change of 13% (15% among films), against a bar of 10% and 69% for predicting no change", "least_change_taken_as_resolved": "17%"}}, "failed": {"Tauc gap, between like materials": "an error in a change of 29%, against a bar of 9% and 24% for predicting no change"}}, "atoms_in_the_cell": {"Ge": 44, "Se": 32, "Te": 24}, "density_g_per_cm3": 5.048, "youngs_modulus_gpa": 23.791, "mean_coordination": 2.86, "mean_bond_length_angstrom": 2.542, "formation_energy_ev_per_atom": -0.068, "static_dielectric_constant": 18.97, "refractive_index": 3.654, "tauc_gap_ev": 0.786, "bulk_modulus_gpa": 18.558, "shear_modulus_gpa": 9.248, "electronic_dielectric_constant": 11.51, "hse06_gap_between_levels_at_gamma_ev": 1.083, "failures": [], "structure_from_the_learned_potential": {"cubic_cell_side_angstrom": 14.256, "positions_angstrom": {"Ge": [[10.325, 10.013, 5.625], [12.368, 2.501, 5.635], [11.228, 8.427, 9.841], [9.963, 5.09, 11.074], [0.074, 7.808, 6.932], [6.73, 5.289, 12.231], [7.632, 12.954, 5.553], [9.599, 0.502, 10.006], [1.124, 5.316, 4.366], [13.357, 12.021, 1.2], [4.732, 3.482, 0.302], [3.23, 6.516, 11.839], [9.915, 13.542, 2.154], [5.82, 9.882, 5.415], [10.768, 5.605, 0.033], [1.924, 9.535, 6.456], [11.629, 1.973, 9.268], [4.233, 1.841, 3.319], [5.548, 0.9, 12.173], [11.599, 6.14, 4.528], [13.776, 5.766, 1.249], [2.889, 5.344, 7.955], [8.206, 5.569, 3.257], [8.873, 8.304, 6.741], [6.446, 5.226, 0.579], [13.969, 12.843, 10.488], [1.43, 3.381, 7.864], [8.086, 11.861, 8.973], [2.133, 12.831, 14.123], [2.707, 0.595, 10.515], [8.209, 13.13, 12.9], [4.146, 9.472, 0.779], [10.117, 6.148, 6.56], [12.621, 12.861, 6.103], [13.647, 4.933, 12.009], [10.299, 12.082, 12.505], [12.128, 13.183, 13.656], [2.385, 3.936, 1.04], [8.549, 10.227, 1.209], [7.394, 9.591, 12.069], [2.497, 12.045, 3.264], [3.187, 13.651, 6.997], [1.17, 10.697, 13.144], [5.013, 2.248, 6.77]], "Se": [[11.164, 0.682, 0.713], [2.028, 6.881, 9.606], [6.582, 9.099, 0.132], [0.713, 13.744, 1.634], [4.809, 3.4, 12.169], [6.562, 11.976, 11.699], [8.45, 1.104, 12.148], [5.531, 7.026, 11.062], [7.806, 0.165, 8.509], [2.463, 1.885, 6.367], [5.301, 3.471, 4.597], [5.382, 1.404, 1.274], [0.304, 9.969, 1.015], [4.93, 0.617, 9.77], [9.85, 9.886, 13.153], [7.823, 12.742, 1.001], [8.368, 4.026, 1.406], [0.2, 3.655, 14.171], [10.52, 2.07, 7.057], [7.39, 10.933, 3.994], [13.426, 0.592, 4.767], [7.977, 4.037, 10.464], [9.189, 6.708, 12.638], [9.627, 12.054, 6.81], [4.101, 12.006, 0.979], [13.418, 0.224, 12.175], [11.399, 3.718, 12.444], [2.06, 12.615, 10.115], [2.829, 6.443, 5.848], [1.951, 2.469, 2.871], [13.747, 4.195, 6.751], [10.486, 12.371, 10.169]], "Te": [[6.49, 7.471, 6.066], [2.189, 6.409, 1.827], [13.726, 7.669, 4.277], [3.598, 9.372, 8.486], [11.975, 3.811, 3.401], [1.115, 12.075, 5.99], [3.494, 9.499, 4.225], [5.196, 4.395, 8.401], [1.078, 2.635, 10.313], [13.493, 10.438, 11.395], [8.888, 0.602, 4.05], [4.421, 13.709, 4.461], [8.607, 8.616, 9.297], [11.438, 5.773, 8.968], [5.939, 6.681, 2.737], [13.288, 14.235, 8.369], [12.998, 7.234, 13.328], [12.266, 9.63, 7.595], [5.304, 11.428, 7.471], [8.477, 4.347, 5.58], [2.741, 0.886, 13.117], [10.005, 7.43, 2.893], [11.459, 11.491, 2.882], [3.297, 9.365, 12.409]]}}, "structure_relaxed_by_dft": {"cubic_cell_side_angstrom": 14.244, "positions_angstrom": {"Ge": [[10.282, 10.035, 5.596], [12.356, 2.391, 5.562], [11.189, 8.514, 9.853], [10.041, 4.903, 10.786], [0.059, 7.879, 6.928], [6.83, 5.148, 12.104], [7.647, 12.961, 5.605], [9.527, 0.646, 9.971], [1.108, 5.326, 4.344], [13.304, 11.924, 1.213], [4.766, 3.618, 0.342], [3.145, 6.453, 11.829], [9.91, 13.496, 2.167], [5.828, 9.864, 5.454], [10.836, 5.523, 14.078], [1.904, 9.637, 6.482], [11.511, 2.086, 9.174], [4.234, 1.848, 3.257], [5.543, 0.912, 12.321], [11.618, 6.118, 4.555], [13.68, 5.877, 1.246], [2.772, 5.379, 7.961], [8.168, 5.601, 3.305], [8.897, 8.298, 6.758], [6.426, 5.505, 0.521], [13.946, 12.893, 10.488], [1.326, 3.418, 7.914], [8.106, 11.856, 9.018], [2.106, 12.785, 14.123], [2.739, 0.567, 10.626], [8.219, 13.116, 12.916], [4.072, 9.43, 0.837], [10.153, 6.144, 6.59], [12.767, 12.788, 6.102], [13.744, 4.84, 12.027], [10.292, 12.036, 12.465], [12.131, 13.113, 13.639], [2.342, 3.908, 0.96], [8.549, 10.212, 1.244], [7.317, 9.546, 12.143], [2.415, 12.059, 3.355], [3.663, 14.044, 6.989], [1.196, 10.684, 13.061], [4.798, 2.294, 6.762]], "Se": [[11.151, 0.638, 0.712], [1.898, 6.892, 9.607], [6.538, 9.085, 0.251], [0.656, 13.678, 1.626], [4.779, 3.339, 12.194], [6.539, 11.946, 11.772], [8.373, 1.125, 12.148], [5.424, 6.913, 11.041], [7.759, 0.142, 8.498], [2.288, 1.987, 6.306], [5.283, 3.437, 4.641], [5.487, 1.513, 1.295], [0.274, 9.891, 0.919], [4.966, 0.53, 9.911], [9.803, 9.831, 13.131], [7.816, 12.716, 1.033], [8.305, 4.178, 1.366], [0.049, 3.629, 0.024], [10.506, 1.85, 6.929], [7.457, 10.902, 4.066], [13.489, 0.54, 4.7], [8.399, 3.618, 9.851], [9.339, 6.607, 12.339], [9.64, 12.071, 6.852], [4.063, 11.964, 1.027], [13.382, 0.263, 12.19], [11.448, 3.651, 12.343], [2.046, 12.596, 10.191], [2.798, 6.441, 5.831], [1.961, 2.456, 2.835], [13.638, 4.132, 6.708], [10.477, 12.409, 10.135]], "Te": [[6.478, 7.45, 6.149], [2.138, 6.392, 1.839], [13.71, 7.694, 4.273], [3.585, 9.368, 8.502], [11.942, 3.777, 3.383], [1.292, 12.215, 6.177], [3.491, 9.509, 4.235], [5.059, 4.322, 8.475], [1.131, 2.641, 10.384], [13.459, 10.452, 11.327], [8.863, 0.609, 4.015], [4.464, 13.698, 4.349], [8.584, 8.573, 9.31], [11.615, 5.905, 8.883], [5.882, 6.715, 2.881], [13.244, 0.035, 8.396], [13.076, 7.229, 13.195], [12.261, 9.718, 7.569], [5.294, 11.416, 7.508], [8.435, 4.377, 5.649], [2.716, 0.894, 13.228], [9.992, 7.44, 2.979], [11.396, 11.412, 2.93], [3.334, 9.307, 12.375]]}}, "run_times": ["melt and quench on a learned NEP in LAMMPS, and an anneal on PET-MAD-S 1.6, 6 runs (100 atoms): 1,082 to 1,120 s each on 4 vCPUs (AMD EPYC).", "r²SCAN+rVV10 relaxation in VASP, 6 runs (100 atoms): 569 to 3,362 s each on 16 vCPUs (AMD EPYC, Intel Xeon).", "r²SCAN response to a field in VASP, 3 runs (100 atoms): 2,907 to 3,336 s each on 16 vCPUs (AMD EPYC).", "r²SCAN+rVV10 force constants in VASP, 3 runs (100 atoms): 635 to 960 s each on 16 vCPUs (AMD EPYC).", "r²SCAN+rVV10 elastic constants in VASP, 6 runs (100 atoms): 780 to 1,973 s each on 16 vCPUs (AMD EPYC, Intel Xeon).", "HSE06 levels in VASP, 4 runs (100 atoms): 183 to 354 s each on 16 vCPUs (AMD EPYC, Intel Xeon).", "r²SCAN optical spectrum in VASP, 4 runs (100 atoms): 485 to 912 s each on 16 vCPUs (AMD EPYC).", "r²SCAN response to a field in VASP, with no result: 156 s on 16 vCPUs (AMD EPYC)."]}